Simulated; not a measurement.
{"formula": "MgZn7Se8", "space_group": "F-43m", "property": "a dopant's or impurity's charge states, levels and formation energy", "of": {"defect": "interstitial Na"}, "series": ["Guests between the atoms in MgZn7Se8 (F-43m)", "Na between the atoms in different crystals"], "results": {"r²SCAN": {"method": {"name": "r²SCAN supercell at one k-point, searched from several starting structures in PBEsol, corrected for its size, and set against HSE06's band edges, with the energies of the states that are stable or nearly so from a larger supercell of 128 atoms", "program": "VASP 6.6.1 for the supercells and the alignment of the band edges, and our DFT code for the host's permittivities, gap in HSE06 and competing phases, with our own scripts for the search, the relaxations and the size correction", "known_error": "As it's run here, against 10 measured levels of interstitials (all in Si or Ge), this method was 0.08 eV off on average, or 7% of the gap (18% at worst), where guessing mid-gap is 27% off. Any that it didn't find in the gap (2) count as at its edge. That passed our mark. The tests of the method as it's run here weren't blind: the calculation, and our rules for which values count, were refined after results on those cases had been seen, though nothing was fitted to them. Formation energies were checked only for 8 interstitial 3d metals in Si, and were 0.43 eV (16%) from measured ones on average, and mostly too low.", "formation_energies": "They are VASP's, all raised by 0.03 eV, which is our DFT code's difference from it on single points at a charge of +1, each with its own elements. That is because VASP's PAW files here are lighter."}, "values": {"host_band_gap_in_HSE06_eV": 2.5, "stable_charges": [1, 0], "transition_levels": [{"charges": "+1/0", "rests_on": "a hydrogen-like model with r²SCAN's band mass", "above_valence_band_eV": 2.47, "below_conduction_band_eV": 0.02, "kind": "shallow donor"}], "formation_energy_with_fermi_level_at_valence_band_top_eV": {"+1": -0.48, "0": 2.0}, "formation_energy_with_fermi_level_in_mid_gap_eV": 0.77, "growth_for_these_energies": {"favours_the_defect": "most", "chemical_potentials_from_elements_at_0_K_eV": {"Na": -1.14}, "in_equilibrium_with": ["the phases into which the crystal would decompose, in its place", "solid NaZn₁₃ from the Materials Project", "solid ZnSe from the Materials Project", "solid Na₂Mg₂Se₃ from Alexandria", "solid MgSe from the Materials Project"]}}, "bader_charges": {"method": "Bader's partition of r²SCAN's density in our DFT code, on VASP's structures and spins, in units of e. They are usually much smaller than formal charges.", "by_the_cell's_charge": {"+1": {"guest": 0.82, "nearest_neighbours": [{"element": "Zn", "count": 4, "mean_charge": 0.8, "in_the_perfect_crystal": 0.84}, {"element": "Se", "count": 6, "mean_charge": -0.98, "in_the_perfect_crystal": -0.94}]}}}, "second_code": {"method": "Our DFT code repeated the stable states in r²SCAN as single points on VASP's structures and spins, with its own PAW files and its own energies of the elements. It then searched each for a lower electronic state, with the spin free and the atoms held. The structures, the band edges, any change in a larger supercell and any hydrogen-like estimate are taken from the first calculation, so those aren't checked.", "formation_energy_from_the_elements_in_mid_gap": {"VASP_eV": -0.39, "dft_eV": -0.37, "difference_as_percent": 6.9}, "search_by_charge": {"+1": "It found no state more than 0.05 eV lower."}}}, "HSE06": {"method": {"name": "HSE06 supercell at one k-point, with the atoms relaxed from where r²SCAN left them after a search in PBEsol, and corrected for its size, with r²SCAN's changes of energy in a larger supercell of 128 atoms", "program": "Our DFT code, after the semilocal runs in VASP 6.6.1, with our own scripts for the search, the relaxations and the size correction", "known_error": "As it's run here, against 9 measured levels of interstitials (all in Si or Ge), this method was 0.13 eV off on average, or 12% of the gap (28% at worst), where guessing mid-gap is 26% off. Any that it didn't find in the gap (2) count as at its edge. That missed our pass mark, since it lacked over a fifth of the levels. It gave no value for 1 more. The tests of the method as it's run here weren't blind: the calculation, and our rules for which values count, were refined after results on those cases had been seen, though nothing was fitted to them."}, "values": {"host_band_gap_eV": 2.5, "stable_charges": [1, 0], "transition_levels": [{"charges": "+1/0", "rests_on": "a hydrogen-like model with r²SCAN's band mass", "above_valence_band_eV": 2.47, "below_conduction_band_eV": 0.02, "kind": "shallow donor"}]}}, "DD-RSH-CAM": {"method": {"name": "DD-RSH-CAM supercell at one k-point, with the atoms relaxed from where r²SCAN left them after a search in PBEsol, and corrected for its size, with r²SCAN's changes of energy in a larger supercell of 128 atoms", "program": "Our DFT code, after the semilocal runs in VASP 6.6.1, with our own scripts for the search, the relaxations and the size correction", "known_error": "As it's run here, against 9 measured levels of interstitials (all in Si or Ge), this method was 0.23 eV off on average, or 20% of the gap (54% at worst), and mostly too high, where guessing mid-gap is 26% off. Any that it didn't find in the gap (2) count as at its edge. That missed our pass mark, since it lacked over a fifth of the levels. It gave no value for 1 more. The tests of the method as it's run here weren't blind: the calculation, and our rules for which values count, were refined after results on those cases had been seen, though nothing was fitted to them."}, "values": {"host_band_gap_eV": 3.2, "stable_charges": [1, 0], "transition_levels": [{"charges": "+1/0", "rests_on": "a hydrogen-like model with r²SCAN's band mass", "above_valence_band_eV": 3.18, "below_conduction_band_eV": 0.02, "kind": "shallow donor"}]}}}, "agreement": "The functionals r²SCAN, HSE06 and DD-RSH-CAM agree that this defect can turn positive (a donor level), and that it is stable at a charge of +1 and 0. A level counts here however deep it is, and needn't dope the crystal. The one level that can be compared is (+1/0): r²SCAN, HSE06 and DD-RSH-CAM make it shallow by the same hydrogen-like model, and differ by under 1% of the gap. These results aren't independent: the hybrids start from r²SCAN's structures and spins, or from each other's, and try no other charge, and r²SCAN takes HSE06's band edges.", "formation_energy_from_the_elements_in_mid_gap": {"about": "The guest comes from its element at 0 K, and any atom that it replaces returns to its own, so no compound limits their chemical potentials. The Fermi level is in the middle of HSE06's gap, and each method has its own lowest charge there. The elements have r²SCAN's structures and magnetic orders in each method, but for weak moments and moves worth under 0.05 eV, and any change that r²SCAN found in a larger supercell is added in each. Unless it's noted otherwise, the r²SCAN and rev-vdW-DF2 values are VASP's, shifted by our DFT code's difference from it on single points in r²SCAN. The HSE06 value comes from the same code and supercells as its levels, with no dispersion forces. The rev-vdW-DF2 value comes from single points in VASP on r²SCAN's structures and spins, at each charge within 0.5 eV of the lowest in r²SCAN. HSE06's and rev-vdW-DF2's formation energies haven't been checked against measurements.", "r²SCAN": {"program": "VASP, shifted towards our DFT code", "charge": 1, "energy_eV": -0.37}, "HSE06": {"program": "our DFT code", "charge": 1, "energy_eV": -0.19, "by_charge_with_fermi_level_at_valence_band_top_eV": {"+1": -1.44}}, "rev-vdW-DF2": {"program": "VASP, shifted towards our DFT code", "charge": 1, "energy_eV": -0.21}, "agreement": {"on_the_sign": "they agree", "spread_eV": 0.18, "spread_as_percent_of_the_mean_size": 70}}, "explaining_quantities": {"about": "These are for the first supercell, and the charges that came out stable, except those whose energy is only an estimate. Each functional relaxes from the last one's structure, and stops once it's predicted to gain under 8 meV more (16 in r²SCAN, after its first step), so distances may be a few hundredths of an Å off its own minimum, or still the last one's. One k-point can split bonds that should be equal, by as much as 6% for a soft centre in a narrow gap, and so a splitting of that size doesn't show a real distortion. A guest's move off its site may be false too. Orbitals are Kohn–Sham ones at the supercell's one k-point, which misses the band edges, and count from that functional's own valence-band top with no correction for the cell's charge, so they aren't transition levels. The nearest atoms needn't all be bonded.", "host_band_edges_on_r²SCAN's_structure_with_the_mean_potentials_aligned": {"r²SCAN": {"valence_band_top_eV": 0.0, "conduction_band_bottom_eV": 1.95}, "HSE06": {"valence_band_top_eV": -0.34, "conduction_band_bottom_eV": 2.16}}, "host_static_permittivity_in_r²SCAN_principal_values": [9.2, 9.2, 9.2], "r²SCAN": {"moments_and_shares": "within VASP's atomic spheres", "by_charge": {"+1": {"no_atom_moved_in_this_functional": true, "nearest_atoms_Å": {"Zn": [2.68, 2.69, 2.69, 2.7], "Se": [2.84, 2.84, 2.84, 2.85, 2.85, 2.85]}, "largest_move_of_a_host_atom_Å": 0.24, "the_cell's_moment_μB": 0, "highest_filled_orbital": {"eV": -0.17, "percent_on_the_guest": 0}, "lowest_empty_orbital": {"eV": 2.7, "percent_on_the_guest": 0}}}}, "HSE06": {"moments_and_shares": "Hirshfeld's and Voronoi's, in our DFT code", "by_charge": {"+1": {"nearest_atoms_Å": {"Zn": [2.69, 2.7, 2.7, 2.71], "Se": [2.82, 2.82, 2.83, 2.84, 2.84, 2.84]}, "largest_move_of_a_host_atom_Å": 0.24, "the_cell's_moment_μB": 0, "highest_filled_orbital": {"eV": -0.18, "percent_on_the_guest": 0}, "lowest_empty_orbital": {"eV": 3.27, "percent_on_the_guest": 1}}}}, "DD-RSH-CAM": {"moments_and_shares": "Hirshfeld's and Voronoi's, in our DFT code", "by_charge": {"+1": {"nearest_atoms_Å": {"Zn": [2.7, 2.71, 2.71, 2.71], "Se": [2.81, 2.81, 2.81, 2.82, 2.82, 2.82]}, "largest_move_of_a_host_atom_Å": 0.25, "the_cell's_moment_μB": 0, "highest_filled_orbital": {"eV": -0.19, "percent_on_the_guest": 0}, "lowest_empty_orbital": {"eV": 3.96, "percent_on_the_guest": 1}}}}}, "structure": {"host": {"relaxed_in": "r²SCAN", "relaxed_by": "our DFT code", "cell": {"a": 11.404}, "sites": [["Mg", "4a", 0, 0, 0], ["Zn", "4b", 0.5, 0.5, 0.5], ["Zn", "24g", 0.0001, 0.25, 0.25], ["Se", "16e", 0.128, 0.128, 0.128], ["Se", "16e", 0.6251, 0.6251, 0.6251]], "starting_structure": "an ordered model of a disordered alloy, made by putting other elements into a structure from the Materials Project or the Crystallography Open Database and relaxing it with the learned potential PET-OMat"}, "defect_in_r²SCAN": {"supercell_vectors_Å": [[0.0, 11.404, 0.0], [-11.404, 0.0, 0.0], [0.0, 0.0, 11.404]], "the_16_nearest_atoms_from_the_guest_by_charge_Å": {"+1": [["Zn", 1.53, 1.55, 1.56], ["Zn", -1.57, 1.53, -1.57], ["Zn", 1.54, -1.57, -1.56], ["Zn", -1.57, -1.57, 1.54], ["Se", -2.83, -0.05, -0.05], ["Se", -0.04, -2.84, -0.05], ["Se", -0.04, -0.04, -2.84], ["Se", 2.85, -0.01, -0.02], ["Se", -0.01, -0.01, 2.85], ["Se", -0.02, 2.85, -0.01], ["Zn", 1.42, 4.27, -1.45], ["Zn", 4.27, 1.43, -1.45], ["Zn", 4.27, -1.45, 1.43], ["Zn", 1.42, -1.45, 4.27], ["Zn", -1.46, 1.43, 4.27], ["Zn", -1.45, 4.27, 1.43]]}}}, "notes": {"on all the methods": ["Charges from +1 to −1 were calculated, in a supercell of 64 atoms whose images lie 11.4 Å apart. There, at one mean-value k-point, away from Γ, VASP relaxed 46 defect structures with PBEsol, and then, with r²SCAN, the best at each charge that the defect held. A relaxation stops, often at its first step in the second functional, once it is predicted to gain under 4 meV more in the first or 8 meV in the second (16 after its first step), and that gain is counted. One that runs out of steps may have up to 50 meV left. The size correction (after Kumagai and Oba) uses a static permittivity of 9.2. Of the structures in PBEsol, 24 began from random places, at a charge of +1. An earlier best structure at each such charge was also relaxed further in PBEsol, towards a tolerance of 0.2 meV. Where PBEsol left other forms near the best there, the lowest few were relaxed in r²SCAN too. That stage found no clearly lower state that is counted.", "Only its likeliest places and some random ones were calculated, so a lower one may have been missed.", "A guest that takes a host atom's site, and leaves that atom between the others, can count as this defect too, but the search often misses such forms. The values aren't compared with those of the two as separate defects, which may cost less.", "Only the nearest neighbours are listed, so longer bonds may be left out.", "Every value leaves out spin–orbit coupling, which in r²SCAN narrows the host's gap by 0.12 eV (6%).", "The host was relaxed with its symmetry kept. On a coarser k-mesh that both codes took, VASP's gap with the supercell's PAW files differs from our DFT code's in HSE06 by −0.019 eV (−0.7%), and in DD-RSH-CAM by −0.023 eV (−0.7%).", "DD-RSH-CAM's share of exact exchange comes from the electronic permittivity in r²SCAN, and wasn't made self-consistent. Fitted to the screening in the random-phase approximation on r²SCAN's bands, its inverse range is 1.22 Å⁻¹.", "The search can still miss a lower structure. In 91 settled defects of a random sample, twelve further random starting structures at each charge that they held lowered the least energy at some Fermi level by over 0.1 eV in 11, in r²SCAN's first supercell. The median of those falls was 0.4 eV (17% of the gap), and the largest 1.9 eV. Counting unstable charges too, 27 of 424 states fell by over 0.1 eV. This record's search had one more round than was tested there, and how often that still misses a structure wasn't measured.", "To scale any error here, 0.1 eV is 4% of this crystal's gap in HSE06. The tests and other runs of ours that the methods' notes cite mostly used earlier builds of the programs."], "on r²SCAN": ["Aligned by the mean electrostatic potential, HSE06's valence-band top lies 0.34 eV below r²SCAN's, and its conduction-band bottom 0.20 eV above r²SCAN's, whose gap is 1.95 eV with the supercell's settings. Unless it is said below, a deep level stays put while those edges move, so its depth changes by that edge's shift.", "With r²SCAN, VASP also relaxed the states that are stable or nearly so in a larger supercell, of 128 atoms whose images lie 16.1 Å apart, and corrected them likewise. That changed their energies by 0.00 eV at +1. The results include those changes, while the structures are the first cell's. Any other charge takes the change of the nearest one that was repeated. Counting from the valence-band top, the first cell alone gave (+1/0) shallow, about 0.023 eV from the conduction-band bottom by a hydrogen-like model.", "The level (+1/0) is shallow: no deeper state of its electron was found by a search that began in PBEsol, and a hydrogen-like model with a calculated band mass of 0.14 free-electron masses binds it by roughly 0.023 eV.", "At a charge of +1, it has 4 Zn at 2.69 Å and 6 Se at 2.84 Å.", "These energies put the crystal 8 meV per atom above its competing phases of other formulas, which is within the functional's error, so it is taken as level with them, which narrows the chemical potentials' range or fixes them. From its element at 0 K, whatever else that would form, it costs 1.14 eV less.", "With the Fermi level less than 0.48 eV above the valence-band top its energy is below zero, so it would form until it had pushed the Fermi level back.", "HSE06 often makes so wide a gap too narrow, by a few tenths of an eV or, in the widest, by over 2 eV, so levels may lie further from one edge or both than is given, and one just inside the true gap may be missed. The edges' error also passes into the formation energies of charged states, and of those with a shallow or localised carrier.", "The chemical potentials rest on energies at 0 K in r²SCAN, by our DFT code, of the elements, the host and any competing phases, each relaxed within its symmetry and searched for lower magnetic states in small cells. Those phases were picked from lists of known and predicted crystals by earlier calculations and learned potentials' estimates, so one may have been missed. Unmeasured cells that seem to be only the host with a little of the guest weren't counted.", "The potentials depend on a compound of which our lists have no measured structure. If it isn't really so stable, the defect would usually cost less."], "on HSE06": ["Our DFT code then relaxed the perfect cell and two of the defect's structures in HSE06, on the same lattice. The perfect cell's atoms hardly moved. The valence-band top and the gap of 2.50 eV are HSE06's by our DFT code for the crystal's own cell, whose atoms were relaxed likewise, but on a k-mesh and with its symmetry kept. That hardly changed the gap.", "At each structure's end our DFT code searched for a lower electronic state, with the net spin free. The atoms were held in that search, so it can miss a state that is lower only once they have moved. For the states that count it found none more than 0.03 eV lower.", "With r²SCAN, VASP also relaxed the states that are stable or nearly so in a larger supercell, of 128 atoms whose images lie 16.1 Å apart, and corrected them likewise. That changed their energies by 0.00 eV at +1. HSE06 wasn't run in that cell, and its energies at those charges are given the same changes. Any other charge takes the change of the nearest one that was repeated.", "As the Fermi level rises through the gap, the defect's charge goes from +1 to 0. (+1/0) is shallow: no deeper state of its electron was found, and a hydrogen-like model with a calculated band mass of 0.14 free-electron masses binds it by roughly 0.023 eV. No negative state was found to be stable in the gap.", "Counting from the valence-band top, the study from r²SCAN's energies, in the same gap, has (+1/0) shallow, about 0.023 eV from the conduction-band bottom by a hydrogen-like model.", "At a charge of +1, it has 4 Zn at 2.70 Å and 6 Se at 2.83 Å.", "In HSE06 some of the charge is in a band at a charge of 0, so that state is left out.", "The defect's own relaxation in HSE06 gained 0.00 eV at +1.", "These further numbers aren't settled. A state at a charge of 0 isn't counted, since some of the charge is in a band. If it is counted, then by HSE06's own states, at +1 and 0, (+1/0) lies 0.55 eV inside the conduction band. The energy of so spread an electron depends on the cell. At its one k-point, the perfect crystal's lowest empty level lies 0.86 eV above the conduction-band bottom, and the electron gains up to 0.09 eV by exchange with itself.", "A shallow level's depth isn't the hybrid's own, since the model takes the mass and permittivity that the study in r²SCAN used. HSE06 often makes so wide a gap too narrow, by a few tenths of an eV or, in the widest, by over 2 eV, so levels may lie further from one edge or both than is given, and one just inside the true gap may be missed."], "on DD-RSH-CAM": ["Our DFT code then relaxed the perfect cell and two of the defect's structures in DD-RSH-CAM, on the same lattice. The perfect cell's atoms moved by up to 0.01 Å, which gained 0.02 eV, and the defect's structures were given the same moves beforehand. The valence-band top and the gap of 3.20 eV are DD-RSH-CAM's by our DFT code for the crystal's own cell, whose atoms were relaxed likewise, but on a k-mesh and with its symmetry kept. That hardly changed the gap. DD-RSH-CAM's share of exact exchange falls from 100% at short range to 16% at long range, which is the inverse of the crystal's electronic permittivity, and is half way between at 0.4 Å.", "At each structure's end our DFT code searched for a lower electronic state, with the net spin free. The atoms were held in that search, so it can miss a state that is lower only once they have moved. For the states that count it found none more than 0.03 eV lower.", "With r²SCAN, VASP also relaxed the states that are stable or nearly so in a larger supercell, of 128 atoms whose images lie 16.1 Å apart, and corrected them likewise. That changed their energies by 0.00 eV at +1. DD-RSH-CAM wasn't run in that cell, and its energies at those charges are given the same changes. Any other charge takes the change of the nearest one that was repeated.", "As the Fermi level rises through the gap, the defect's charge goes from +1 to 0. (+1/0) is shallow: no deeper state of its electron was found, and a hydrogen-like model with a calculated band mass of 0.14 free-electron masses binds it by roughly 0.023 eV. No negative state was found to be stable in the gap.", "Counting from the valence-band top, the study from r²SCAN's energies, in HSE06's gap of 2.5 eV, has (+1/0) shallow, about 0.023 eV from the conduction-band bottom by a hydrogen-like model.", "At a charge of +1, it has 4 Zn at 2.71 Å and 6 Se at 2.82 Å.", "In DD-RSH-CAM some of the charge is in a band at a charge of 0, so that state is left out.", "The defect's own relaxation in DD-RSH-CAM gained 0.01 eV at +1.", "These further numbers aren't settled. A state at a charge of 0 isn't counted, since some of the charge is in a band. If it is counted, then by DD-RSH-CAM's own states, at +1 and 0, (+1/0) lies 0.36 eV inside the conduction band. The energy of so spread an electron depends on the cell. At its one k-point, the perfect crystal's lowest empty level lies 0.85 eV above the conduction-band bottom, and the electron gains up to 0.26 eV by exchange with itself.", "A shallow level's depth isn't the hybrid's own, since the model takes the mass and permittivity that the study in r²SCAN used."]}, "run_times": ["HSE06 single point, with a search for lower states, in our DFT code (64 atoms): 294 s on 8 vCPUs (Intel Xeon).", "HSE06 relaxation, with a search for lower states, in our DFT code, 3 runs (64 to 65 atoms): 232 to 671 s each on 8 vCPUs (Intel Xeon).", "HSE06 band edges of the host in our DFT code (16 atoms): 20 s on 16 vCPUs (AMD EPYC).", "HSE06 relaxation of the host's own cell in our DFT code (16 atoms): 105 s on 8 vCPUs (Intel Xeon).", "HSE06 band edges of the host in our DFT code (16 atoms): 64 s on 8 vCPUs (AMD EPYC).", "DD-RSH-CAM single point, with a search for lower states, in our DFT code (64 atoms): 795 s on 8 vCPUs (Intel Xeon).", "DD-RSH-CAM relaxation, with a search for lower states, in our DFT code, 3 runs (64 to 65 atoms): 356 to 985 s each on 8 vCPUs (AMD EPYC, Intel Xeon).", "DD-RSH-CAM band edges of the host in our DFT code (16 atoms): 48 s on 16 vCPUs (AMD EPYC).", "DD-RSH-CAM relaxation of the host's own cell in our DFT code (16 atoms): 224 s on 8 vCPUs (Intel Xeon).", "DD-RSH-CAM band edges of the host in our DFT code (16 atoms): 260 s on 8 vCPUs (Intel Xeon).", "HSE06 single point of a reference in our DFT code (1 atoms): 14 s on 8 vCPUs (AMD EPYC).", "r²SCAN single point, with a search for lower states, in our DFT code, 2 runs (64 to 65 atoms): 103 to 126 s each on 8 vCPUs (Intel Xeon).", "r²SCAN single point of a reference in our DFT code (1 atoms): 3 s on 8 vCPUs (AMD EPYC)."]}